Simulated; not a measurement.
{"subject": "Diffusion of one Pt adatom on Ti(0001) under 3% of biaxial tension", "series": ["Adatoms on Ti(0001) under 3% of biaxial tension, in which the adatom changes", "Pt adatoms on Ti(0001), under strain, in which the biaxial strain changes"], "substrate": "The cell has Ti₆₄ and one adatom, in 11.95 × 11.95 Å at 60°, and is 22.2 Å high. It was cut from the hcp crystal (a = 2.901 Å in PBEsol, and r²SCAN+rVV10's c/a of 1.580), with close-packed rows along x, and its lowest 32 atoms are held. In PBEsol the slab's moments of over 0.3 μB are of both signs. The clean slab was relaxed in each semilocal method, also from one random shake, which found nothing lower by over 0.02 eV. No other reconstruction was tried, whatever the real face does.", "method": {"PBEsol": "Plane-wave PAW in the DFT code, with a cutoff of 420 eV (the middle of a smooth one), 3 × 3 k-points centred on Γ, Gaussian smearing of 0.15 eV extrapolated to zero, and a dipole correction. Spin is collinear, with a free moment. Each site and saddle is converged to 0.03 eV/Å on DFT's own forces, and each saddle's DFT curvature along its path is negative or nearly zero, unless a doubt says otherwise. Forces had an SCF tolerance of 1e-6 eV an atom, which is looser than the default. Each energy had the default, and the program's search for lower electronic states. In a magnetic slab that search keeps the order of the slab's moments.", "r²SCAN+rVV10": "Converged in the same way at its own lattice constant (+0.9%), with a cutoff of 570 eV. Its points began at PBEsol's, and it had no search of its own for other sites or paths.", "RPBE": "Converged in the same way at its own lattice constant (+2.3%), with a cutoff of 420 eV. Its points began at PBEsol's, and it had no search of its own for other sites or paths.", "search": "The learned potential PET-MAD-S v1.6.0, corrected to this case's 16 PBEsol points, proposed the structures. From 6 unlike places it found 1 site and traced 1 path between sites, and 1 exchange with one surface atom, of which DFT followed the lowest if it came within about 0.6 eV of the hops. Every energy here is DFT's, but which sites a saddle joins, and the stability of each point in other directions, rest on that corrected potential. An exchange that DFT didn't follow can still end far below the adatom's lowest site.", "left_out": "The energies have no zero-point or thermal part, and no spin–orbit coupling. The cell is neutral, and the surface has no defects but those named."}, "known_errors": ["No measurement on a strained, capped, alloyed or partly covered metal was compared. Against 87 measured barriers on flat faces, mostly of metals, r²SCAN+rVV10's median error is 26% (0.08 eV), more often too high than too low, which misses our mark of 20%. Between cases that share an adatom or a substrate and differ by over 0.1 eV, it has the right order in 169 of 186 pairs, with a mean error of 47% of the mean difference. The measurements have errors too, and those of different laboratories sometimes differ severalfold. On the 67 that all three have, the median errors are 25% in r²SCAN+rVV10, 26% in PBEsol and 19% in RPBE.", "Against 26 measured adsorption energies of metal atoms, nearly all on metals, r²SCAN+rVV10's median error is 26% (0.53 eV; always guessing the measured median gives 15%), and it binds too strongly in 21. That misses our mark of 10%.", "A harder search from other starts, begun on another potential, was made for 24 random cases of this sort. It changed none of 31 barriers by over 0.03 eV, and 2 more had a value in only one of the searches. Rearranged structures are only met by chance, and it met one over 0.1 eV below the usual search's lowest in 1 of those cases. In one its lowest site was 1.6 eV (20%) higher.", "In 15 random cases on flat metals, two more layers with a finer k-mesh and more vacuum changed barriers by a mean of 0.01 eV (2% of their mean size) and at most 0.03 eV, and adsorption energies by a mean of 0.04 eV (1% or less of their mean size) and at most 0.14 eV. In 1 case the larger cell gave no barrier. In one more the two cells' lowest sites were unlike structures, 2.8 eV apart.", "In 11 random cases on flat metals, a wider cell changed barriers by a mean of 0.01 eV (3% of their mean size) and at most 0.07 eV, and adsorption energies by a mean of 0.04 eV (1% of their mean size) and at most 0.11 eV. In one more the two cells' lowest sites were unlike structures, 1.1 eV apart."], "meanings": "An adsorption energy is from the clean slab and the free atom, and is negative where the atom binds. A barrier for hopping is the highest saddle on the lowest route that was found from the adatom's lowest site to a copy of it, less that site's energy. A structure counts as rearranged, and not as a site, if an atom of the slab has left its place, or if the adatom lies over 2 Å below where it would touch the slab from above (by covalent radii).", "energies_eV": {"barrier for hopping, in the easiest direction": {"PBEsol": 0.281, "r²SCAN+rVV10": 0.196, "RPBE": 0.233}, "adsorption energy": {"PBEsol": -7.906, "r²SCAN+rVV10": -7.212, "RPBE": -6.548}}, "agreement_between_methods": ["The barrier for hopping spans 0.085 eV among these 3 methods, or 36% of their mean size.", "The adsorption energy spans 1.358 eV among these 3 methods, or 19% of their mean size.", "They agree on the sign of each energy that more than one of them gives."], "rates_per_second": {"about": "At 25, 100, 250 and 400 °C, for crossing one copy of that saddle from the site that its barrier counts from, by transition-state theory with no tunnelling or recrossing. The prefactors haven't been checked against measurements, and an error of 0.1 eV in a barrier changes a rate 49-fold at 25 °C and 5.6-fold at 400 °C.", "hopping, in the easiest direction": {"prefactor": "6.2e12, 7.8e12, 1.1e13, 1.4e13 (assumed to be kT/h, so these rates may be tenfold off or more)", "PBEsol": "1.1e8, 1.2e9, 2.1e10, 1.1e11", "r²SCAN+rVV10": "3.0e9, 1.8e10, 1.4e11, 4.8e11", "RPBE": "7.2e8, 5.5e9, 6.2e10, 2.5e11", "fastest_over_slowest": "27, 14, 6.6, 4.3"}}, "routes_in_PBEsol": {"barrier for hopping, in the easiest direction": "Routes of this height span the whole plane. On the corrected potential one of them has 1 move, of 3.0 Å, and advances by (3.0, 0.0) Å."}, "sites_and_saddles_in_PBEsol": {"lowest site": {"place": "an fcc hollow (above no atom of the second layer)", "nearest_neighbours_A": "3 Ti at 2.45", "height_over_the_clean_slab's_outermost_atom_A": 1.71, "most_displaced_atom_of_the_slab": "Ti, by 0.11 Å", "adatom's_Hirshfeld_moment_muB_along_the_top_layer's": 0.0, "change_in_the_work_function_eV": -0.02, "atoms_around_the_adatom_A": "Pt 0.00 0.00 0.00; Ti 1.50 0.86 -1.73; Ti -1.50 0.86 -1.73; Ti 0.00 -1.73 -1.73; Ti 0.00 3.39 -1.65; Ti 2.94 -1.70 -1.65; Ti -2.94 -1.70 -1.65"}, "saddle of the hop": {"energy_over_the_lowest_site_eV": 0.281, "place": "an hcp hollow (above an atom of the second layer)", "nearest_neighbours_A": "1 Ti at 2.45, 2 Ti at 2.47", "height_over_the_clean_slab's_outermost_atom_A": 1.74, "most_displaced_atom_of_the_slab": "Ti, by 0.07 Å", "adatom's_Hirshfeld_moment_muB_along_the_top_layer's": 0.0, "change_in_the_work_function_eV": 0.02, "adatom's_rough_share_of_the_motion_along_the_path": 0.48, "atoms_around_the_adatom_A": "Pt 0.00 0.00 0.00; Ti 0.00 1.69 -1.78; Ti 1.49 -0.91 -1.75; Ti -1.49 -0.91 -1.75; Ti 3.00 1.69 -1.68; Ti -3.00 1.69 -1.68; Ti 0.00 -0.05 -3.90; Ti 0.00 -3.52 -1.69"}}, "clean_surface": {"work_function_eV": {"PBEsol": 4.32, "r²SCAN+rVV10": 3.99, "RPBE": 3.9}, "top_layer's_d_band_centre_from_the_Fermi_level_eV": {"PBEsol": {"Ti": 1.0}}, "largest_Hirshfeld_moment_of_an_atom_muB": {"PBEsol": 0.96, "r²SCAN+rVV10": 1.79, "RPBE": 1.29}}, "free_atom": {"moment_muB": {"PBEsol": 2.0, "r²SCAN+rVV10": 2.0, "RPBE": 2.0}, "has_fractional_occupations_in": ["PBEsol"]}, "run_times": ["r²SCAN+rVV10 relaxation of a bulk metal in the DFT code (2 atoms): 12 s on 8 vCPUs (AMD EPYC).", "r²SCAN+rVV10 relaxation of a clean slab (64 atoms): 1,279 s on 16 vCPUs (AMD EPYC).", "PBEsol relaxation of a bulk metal in the DFT code (2 atoms): 9 s on 8 vCPUs (AMD EPYC).", "PBEsol relaxation of a clean slab, 2 runs (64 atoms): 198 to 761 s each on 16 vCPUs (Intel Xeon).", "search for sites and paths on the learned potential PET-MAD-S v1.6.0 (65 atoms): 318 s on 8 vCPUs (Intel Xeon).", "PBEsol single points that steer the search in the DFT code, 5 runs (65 atoms): 26 to 33 s each on one H100.", "search for sites and paths on the learned potential PET-MAD-S v1.6.0, corrected to the DFT points so far, 2 runs (65 atoms): 160 to 234 s each on 8 vCPUs (Intel Xeon).", "PBEsol points that settle a minimum, and its search for lower states, in the DFT code (65 atoms): 47 s on one H100.", "PBEsol points that settle a saddle, and its search for lower states, in the DFT code (65 atoms): 60 s on one H100.", "PBEsol single point of a clean slab, with the search for lower states, in the DFT code (64 atoms): 984 s on 16 vCPUs (AMD EPYC 9755).", "PBEsol states of a free atom in the DFT code (1 atoms): 16 s on 8 vCPUs (AMD EPYC).", "r²SCAN+rVV10 single point of a clean slab, with the search for lower states, in the DFT code (64 atoms): 887 s on 16 vCPUs (Intel Xeon).", "r²SCAN+rVV10 states of a free atom in the DFT code (1 atoms): 323 s on 8 vCPUs (AMD EPYC).", "r²SCAN+rVV10 points that settle a minimum, and its search for lower states, in the DFT code (65 atoms): 66 s on one H100.", "r²SCAN+rVV10 points that settle a saddle, and its search for lower states, in the DFT code (65 atoms): 90 s on one H100.", "RPBE relaxation of a bulk metal in the DFT code (2 atoms): 9 s on 8 vCPUs (AMD EPYC).", "RPBE relaxation of a clean slab, 2 runs (64 atoms): 195 to 349 s each on 16 vCPUs (AMD EPYC, AMD EPYC 9755).", "RPBE single point of a clean slab, with the search for lower states, in the DFT code (64 atoms): 366 s on 16 vCPUs (AMD EPYC).", "RPBE states of a free atom in the DFT code (1 atoms): 24 s on 8 vCPUs (AMD EPYC).", "RPBE points that settle a minimum, and its search for lower states, in the DFT code (65 atoms): 41 s on one H100.", "RPBE points that settle a saddle, and its search for lower states, in the DFT code (65 atoms): 92 s on one H100."]}